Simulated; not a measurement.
{"formula": "TbHo3S6", "space_group": "P2_1/m", "property": "point defect", "of": {"defect": "Mg on Tb's site"}, "method": {"name": "HSE06 supercell at one k-point, with the atoms held where r²SCAN left them after a search in PBEsol, and corrected for its size", "program": "VASP 6.6.1, with our DFT code for the band gap and the permittivities, and pydefect 0.10.1 for the correction"}, "notes": ["Charges from +1 to −1 were calculated, in a supercell of 60 atoms whose images lie 11.0 Å apart. There, at one mean-value k-point, away from Γ, VASP relaxed ten defect structures with PBEsol, and then, with r²SCAN, the best at each charge that the defect held. A relaxation stops, often at its first step in the second functional, once it is predicted to gain under 4 meV more in the first or 8 meV in the second, and that gain is counted. One that runs out of steps may have up to 50 meV left. The size correction (after Kumagai and Oba) uses a static permittivity of 14.6 to 17.7 by axis.", "VASP then ran HSE06 on three of the defect's structures and on the perfect cell, with the atoms held. Those are the states that were stable in r²SCAN or might become so, and the hybrid hasn't tested any other charge. The valence-band top is the perfect cell's highest level, moved by r²SCAN's step from its k-point to the true top, and the gap of 1.9 eV is HSE06's by our DFT code. The 4f electrons of Tb and Ho are held in the core, so any band edge, level or trapping that they would bring is left out.", "This Mg has no valence electron left to give once the defect's charge is −1, so at +1 the further holes are on the host's atoms. Only the nearest neighbours are listed, so longer bonds may be left out.", "The remaining notes are on the crystal's structure and ground state.", "Tb and Ho are calculated as trivalent, with their 4f electrons held in the core, so those moments and levels are left out. Their PAW files are pslibrary's, regenerated with an added f projector that was set by agreement with VASP.", "The gap in r²SCAN is typically 20 to 30% too narrow, by our tests."], "values": {"host_band_gap_eV": 1.9, "stable_charges": [1, -1], "transition_levels": [{"charges": "+1/-1", "above_valence_band_eV": 0.46, "below_conduction_band_eV": 1.44}]}, "structure": {"cell": {"a": 10.966, "b": 3.925, "c": 11.233, "beta": 108.77}, "sites": [["Tb", "2e", 0.0452, 0.25, 0.1913], ["Ho", "2e", 0.1611, 0.25, 0.5843], ["Ho", "2e", 0.4343, 0.25, 0.3317], ["Ho", "2e", 0.682, 0.25, 0.0032], ["S", "2e", 0.1122, 0.25, 0.9626], ["S", "2e", 0.3973, 0.25, 0.5623], ["S", "2e", 0.4774, 0.25, 0.1127], ["S", "2e", 0.7433, 0.25, 0.7757], ["S", "2e", 0.8077, 0.25, 0.2509], ["S", "2e", 0.9184, 0.25, 0.5975]], "relaxed_in": "r²SCAN", "starting_structure": "a calculated one from the Alexandria database"}, "ground_state": {"method": "r²SCAN", "program": "our DFT code", "energy_above_hull_meV_per_atom": 3, "magnetic_order_without_4f_moments": "none"}, "notes_on_the_results": {"notes": ["As the Fermi level rises through the gap, the defect's charge goes from +1 to −1. (+1/−1) lies 0.46 eV above the valence-band top and 1.44 eV below the conduction-band bottom. It takes more than one electron at once (negative U), and there the charge 0 lies 0.32 eV higher.", "Counting from the valence-band top, the study from r²SCAN's energies, in the same gap, has (+1/−1) at 0.38 eV.", "At a charge of −1, it has 4 S at 2.53 to 2.83 Å, where Tb had 8 S at 2.81 to 3.00 Å (of which 4 S are now 3.22 to 3.49 Å away), and lies 0.5 Å off the site. At a charge of +1, it has 6 S at 2.45 to 3.08 Å, where Tb had 8 S at 2.81 to 3.00 Å (of which 2 S are now 3.53 to 3.92 Å away), and lies 0.7 Å off the site, and one S atom has moved 1.0 Å towards the defect's site, and two S have formed a bond of 2.11 Å."], "on_the_method": {"known_error": "Only two deep acceptors' levels were checked, which were 0.06 and 0.13 eV deeper than measured."}}, "run_times": {"this_property": ["Our DFT code, r²SCAN single point (20 atoms, 24 k-points): 16 s on 4 vCPUs (Intel Xeon).", "Our DFT code, HSE06 single point (20 atoms, 48 k-points): 2.0 min on 32 vCPUs (Intel Xeon).", "Our DFT code, r²SCAN single point with band energies (20 atoms, 48 k-points, bands at 4 k-points): 31 s on 4 vCPUs (Intel Xeon).", "Our DFT code, r²SCAN DFPT Γ-point phonons, permittivity and Born charges with their ground state (20 atoms, 48 k-points, 336-point k-mesh for the field's response in a reduced basis): 26 min on 16 vCPUs (Intel Xeon).", "pydefect, finite-size charge corrections, 20 runs: 2 to 3 s each on 4 vCPUs (AMD EPYC), summing to 45 s.", "Its runs, timed or not, include those on the perfect crystal, and the semilocal search for the defect's structures."]}}